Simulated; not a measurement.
{"formula": "YNi3Ga2", "space_group": "P6/mmm", "property": "orbital make-up of the electronic states", "method": {"name": "r²SCAN, with Löwdin's projections of the states", "program": "our DFT code", "known_error": "In our tests on 61 crystals, our DFT code and VASP agreed within 0.05 eV on a centre and 1 point on a share nine times in ten, but another choice of orbitals often changes a share by 10 to 60% of itself, and typically moves a centre by 0.1 eV, or by 0.3 for an early metal's d and 0.7 for a metal's p."}, "notes": ["Our DFT code projects the states on free atoms' orbitals, made orthogonal by Löwdin's method, and our own script averages over energy, so counts and shares are approximate.", "A shell's centre is the mean energy of the middle 80% of its filled states, over all its element's atoms, and its marks are the means around their 10% and 90% points. Its count includes its share of the bonds, so a formally empty shell has one too.", "Energies are from the Fermi level, and states are counted down to −12 eV, or −17 for Y 4d, Ga 4s and Ga 4p. A shell may have gaps between its marks, so its centre is a mean and needn't be a level. Weight in a distant band can pull a mark far out, and the centre too.", "Densities of states are of both spins, and are converged to about 5%, except beside narrow peaks and in dips. Those at the Fermi level are averaged over about 0.1 eV, so beside a steep edge they take in its tail.", "The rest of the states lies in shells that aren't named, such as most elements' outer s, or in no orbital, as between the atoms. Most metals' empty p shells aren't projected on, so their neighbours' counts and shares take in part of that weight.", "The d shell of Y is wide enough to take in part of the neighbours' states, so its weight in the filled states and at the Fermi level can be too high.", "The remaining notes are on the crystal's structure and ground state.", "A real form can lie above another if it is made at high pressure or temperature. DFT can also misrank two forms, as r²SCAN puts rutile above anatase, and hcp Co above bcc."], "values": {"filled_shells": {"Y 4d": {"electrons_per_atom": 2.1, "centre_eV": -3.01, "lower_mark_eV": -7.2, "upper_mark_eV": -0.7}, "Ni 3d": {"electrons_per_atom": 8.9, "centre_eV": -2.19, "lower_mark_eV": -3.6, "upper_mark_eV": -1.1}, "Ga 4s": {"electrons_per_atom": 1.2, "centre_eV": -7.38, "lower_mark_eV": -9.7, "upper_mark_eV": -3.0}, "Ga 4p": {"electrons_per_atom": 2.5, "centre_eV": -3.73, "lower_mark_eV": -7.3, "upper_mark_eV": -0.9}}, "states_at_the_fermi_level_per_eV_per_atom": 0.47, "mean_states_per_eV_per_atom_in_ranges_from_the_fermi_level": {"−1.5 to 0 eV": 0.95, "−0.3 to 0 eV": 0.36, "0 to 0.3 eV": 0.6, "0 to 1.5 eV": 0.56}, "shares_at_the_fermi_level_percent": {"Ni 3d": 46, "Ga 4p": 22, "Y 4d": 18, "Ga 4s": 2, "the rest": 12}, "states_at_the_fermi_level_per_eV_per_atom_of_its_element": {"Y 4d": 0.51, "Ni 3d": 0.44, "Ga 4s": 0.025, "Ga 4p": 0.31}}, "structure": {"cell": {"a": 8.864, "c": 3.88}, "sites": [["Y", "1a", 0, 0, 0], ["Y", "2d", "1/3", "2/3", 0.5], ["Ni", "3f", 0.5, 0, 0], ["Ni", "6l", 0.1796, 0.3592, 0], ["Ga", "6k", 0.3159, 0, 0.5]], "relaxed_in": "r²SCAN", "starting_structure": "a measured one from the Crystallography Open Database"}, "ground_state": {"method": "r²SCAN", "program": "our DFT code", "energy_above_hull_meV_per_atom": 14, "magnetic_order": "none"}, "notes_on_the_results": {"notes": ["Within 1.5 eV of the Fermi level the density of states, per eV and atom and averaged over about 0.1 eV, is highest (2.57) at −1.35 eV. Within 1.5 eV of the Fermi level it is lowest (0.36) at −0.20 eV.", "The remaining notes are on the crystal's structure and ground state.", "The crystal lies 14 meV per atom above another structure of this formula, one built by analogy with a form of TbNi₃Ga₂, in space group P-62m."]}, "run_times": {"this_property": ["Our DFT code, r²SCAN single point with density of states (18 atoms, 225 k-points, 1,377-point k-mesh for the density of states): 37 s on 16 vCPUs (AMD EPYC)."]}}